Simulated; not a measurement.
{"formula": "CsSbO(OH)4", "space_group": "P-1", "property": "Bader charges", "method": {"name": "r²SCAN, with Bader's analysis of the density", "program": "our DFT code", "known_error": "In our tests on over 100 crystals, our DFT code's and VASP's mean charges of an element differed by 0.01 e in the median, and by about 0.3 e at most, in perchlorates, where our DFT code's match a calculation with all the electrons."}, "notes": ["A Bader charge is not an oxidation state: in a salt it's usually smaller, and in an alloy it also counts how the atoms share the space.", "Our own script averages the atoms' charges, and gives any maximum of the density on a bond between two like atoms of a non-metal or metalloid to those atoms.", "The values leave out spin–orbit coupling.", "The remaining notes are on the crystal's structure and ground state.", "The gap in r²SCAN is typically 20 to 30% too narrow, by our tests."], "values": {"mean_charges_e": {"Cs": 0.9, "Sb": 3.07, "O": -1.29, "H": 0.62}, "mean_basin_volumes_Å3": {"Cs": 35.2, "Sb": 9.0, "O": 16.7, "H": 2.0}}, "structure": {"cell": {"a": 6.514, "b": 6.559, "c": 7.506, "alpha": 90.54, "beta": 109.49, "gamma": 112.58}, "sites": [["Cs", "2i", 0.1684, 0.0159, 0.2868], ["Sb", "2i", 0.4603, 0.6332, 0.1423], ["O", "2i", 0.2212, 0.5579, 0.2667], ["O", "2i", 0.2477, 0.7308, 0.9358], ["O", "2i", 0.3158, 0.3251, 0.9959], ["O", "2i", 0.3321, 0.4541, 0.6331], ["O", "2i", 0.3679, 0.0573, 0.7222], ["H", "2i", 0.0833, 0.6171, 0.8752], ["H", "2i", 0.2792, 0.5216, 0.3956], ["H", "2i", 0.2733, 0.5435, 0.6886], ["H", "2i", 0.3399, 0.9484, 0.8103]], "relaxed_in": "r²SCAN", "starting_structure": "a calculated one from the Materials Project"}, "ground_state": {"method": "r²SCAN", "program": "our DFT code", "energy_above_hull_meV_per_atom": 0, "magnetic_order": "none"}, "run_times": {"this_property": ["Our DFT code, r²SCAN single point with Bader charges (22 atoms, 168 k-points): 11 s on 16 vCPUs (AMD EPYC)."]}}